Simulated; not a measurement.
{"formula": "Pd8Cu2Sb", "space_group": "C2/m", "property": "orbital make-up of the electronic states", "method": {"name": "r²SCAN, with Löwdin's projections of the states", "program": "our DFT code", "known_error": "In our tests on 61 crystals, our DFT code and VASP agreed within 0.05 eV on a centre and 1 point on a share nine times in ten, but another choice of orbitals often changes a share by 10 to 60% of itself, and typically moves a centre by 0.1 eV, or by 0.3 for an early metal's d and 0.7 for a metal's p."}, "notes": ["Our DFT code projects the states on free atoms' orbitals, made orthogonal by Löwdin's method, and our own script averages over energy, so counts and shares are approximate.", "A shell's centre is the mean energy of the middle 80% of its filled states, over all its element's atoms, and its marks are the means around their 10% and 90% points. Its count includes its share of the bonds, so a formally empty shell has one too.", "Energies are from the Fermi level, and states are counted down to −12 eV, or −17 for Sb 5s and Sb 5p. A shell may have gaps between its marks, so its centre is a mean and needn't be a level. Weight in a distant band can pull a mark far out, and the centre too.", "Densities of states are of both spins, and are converged to about 5%, except beside narrow peaks and in dips. Those at the Fermi level are averaged over about 0.1 eV, so beside a steep edge they take in its tail.", "The rest of the states lies in shells that aren't named, such as most elements' outer s, or in no orbital, as between the atoms. Most metals' empty p shells aren't projected on, so their neighbours' counts and shares take in part of that weight.", "These states are calculated without spin–orbit coupling, which would split Sb 5p."], "values": {"filled_shells": {"Pd 4d": {"electrons_per_atom": 9.4, "centre_eV": -2.62, "lower_mark_eV": -4.7, "upper_mark_eV": -0.6}, "Cu 3d": {"electrons_per_atom": 9.8, "centre_eV": -2.03, "lower_mark_eV": -3.6, "upper_mark_eV": -0.8}, "Sb 5s": {"electrons_per_atom": 1.5, "centre_eV": -10.4, "lower_mark_eV": -11.3, "upper_mark_eV": -2.9}, "Sb 5p": {"electrons_per_atom": 3.0, "centre_eV": -4.88, "lower_mark_eV": -6.3, "upper_mark_eV": -1.5}}, "states_at_the_fermi_level_per_eV_per_atom": 0.49, "mean_states_per_eV_per_atom_in_ranges_from_the_fermi_level": {"−1.5 to 0 eV": 1.71, "−0.3 to 0 eV": 0.93, "0 to 0.3 eV": 0.4, "0 to 1.5 eV": 0.34}, "shares_at_the_fermi_level_percent": {"Pd 4d": 72, "Sb 5p": 7, "Cu 3d": 6, "Sb 5s": 1, "the rest": 14}, "states_at_the_fermi_level_per_eV_per_atom_of_its_element": {"Pd 4d": 0.49, "Cu 3d": 0.17, "Sb 5s": 0.07, "Sb 5p": 0.36}}, "structure": {"cell": {"a": 13.815, "b": 4.025, "c": 6.069, "beta": 105.38}, "sites": [["Pd", "4i", 0.0977, 0, 0.4614], ["Pd", "4i", 0.1817, 0, 0.9192], ["Pd", "4i", 0.3535, 0, 0.7965], ["Pd", "4i", 0.4539, 0, 0.2696], ["Cu", "4i", 0.2743, 0, 0.3601], ["Sb", "2a", 0, 0, 0]], "relaxed_in": "r²SCAN", "starting_structure": "a calculated one from the Alexandria database"}, "ground_state": {"method": "r²SCAN", "program": "our DFT code", "energy_above_hull_meV_per_atom": 15, "magnetic_order": "none"}, "notes_on_the_results": {"notes": ["Within 1.5 eV of the Fermi level the density of states, per eV and atom and averaged over about 0.1 eV, is highest (2.21) at the lower end of that range. Within 1.5 eV of the Fermi level it is lowest (0.29) at the upper end of that range."]}, "run_times": {"this_property": ["Our DFT code, r²SCAN single point with density of states (11 atoms, 486 k-points, 3,179-point k-mesh for the density of states): 92 s on 16 vCPUs (AMD EPYC)."]}}